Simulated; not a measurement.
{"formula": "CoRuSn4", "space_group": "I422", "property": "Mössbauer parameters", "of": {"nucleus": "99Ru"}, "method": {"name": "r²SCAN", "program": "dft", "known_error": "In our tests its isomer shifts missed 11 measured ones by 0.06 mm/s on average, of a range of 1.9."}, "notes": ["The parameters are for atoms at rest. Velocities are for the γ ray of 89.4 keV.", "The hyperfine field rests on the calculated magnetic order, leaves out its orbital and dipolar parts, which can be as large, and isn't given as a value. In our tests on two oxides, with parallel spins, it was 0.9 and 2.9 times the measured one.", "The isomer shift is against Ru metal, from the density at the nucleus by a straight line that is fitted to the measured shifts of 11 sites. Four of those are complex ions, which we calculated in salts of our own choice. We haven't compared this nucleus's calculated couplings with measured ones.", "Spin–orbit coupling is left out, which can move the gradients at and beside Sn. In our tests it moved some heavy elements' by next to nothing, and Bi's in Bi₂Se₃ by over half.", "The remaining notes are on the crystal's structure and ground state.", "r²SCAN puts the magnetic metals Cr, Fe and Co too low in energy beside many of their compounds, so one that has been made can seem unstable, most of all where that element is among its competing phases. r²SCAN puts grey tin, the reference for Sn, about 0.1 eV per atom too far below white tin, the metal (against the real difference in Mehl et al., arXiv:2010.07168). So a metal's formation energy can be about 0.1 eV too high for each Sn atom, as our fit to measured intermetallics also finds, with a wide scatter. That changes its energy above the hull only where elemental Sn is a competing phase.", "r²SCAN can give a metal moments that are too large, or that the real one lacks, and can choose the wrong order."], "caution": "Some of these results are doubtful; see the notes after them.", "values": {"sites": {"Ru": {"isomer_shift_mm_per_s": -0.61, "quadrupole_coupling_mm_per_s": null, "contact_hyperfine_field_T": null}}}, "structure": {"cell": {"a": 6.48, "c": 5.465}, "sites": [["Co", "2a", 0, 0, 0], ["Ru", "2b", 0, 0, 0.5], ["Sn", "8j", 0.1619, 0.6619, 0.25]], "relaxed_in": "r²SCAN", "starting_structure": "a calculated one, made by putting other elements into a structure from the Materials Project or the Crystallography Open Database and relaxing it with the learned potential PET-OMat"}, "ground_state": {"method": "r²SCAN", "program": "dft", "energy_above_hull_meV_per_atom": 86, "magnetic_order": "antiferromagnetic"}, "notes_on_the_results": {"notes": ["At Ru the quadrupole coupling comes out as 0.25 mm/s in size. That isn't given as a value, since a coarser mesh of k-points changes it by 0.24 mm/s.", "At Ru the calculation gives a contact hyperfine field of size 8.8 T."]}, "run_times": {"this_property": ["r²SCAN single point with electric field gradients, 2 runs (12 atoms, spin-polarised): 50 s (384 k-points) and 6.0 min (864 k-points) on 16 vCPUs (AMD EPYC)."]}}